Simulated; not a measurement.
{"formula": "HfZn3", "space_group": "P6_3/mmc", "property": "relaxed structure and formation energy", "method": {"name": "r²SCAN", "program": "dft", "known_error": "On alloys and other crystals with few anions or none in our tests, it missed measured formation enthalpies by 0.05 eV per atom and volumes by 1.5% on average. Its competing phases and elements may have used any of our builds. Put on one zero, their energies agreed within 0.13 meV per atom in nine of ten, but about one magnetic run in fifty ended in another state."}, "notes": ["A learned potential took the relaxation's first steps, and DFT finished it. No distortion of lower symmetry was looked for, except any that an order of spins or orbitals brings, so the crystal may be unstable against one.", "The values with spin–orbit coupling rest on a further run, with no atom moved. All the others leave it out.", "The hull is built from a list of measured and predicted phases of these elements, in the same method. Most of those were relaxed by a learned potential and then loosely by DFT, which in a few left the potential's cell as it was.", "In our tests the cohesive energies of 22 transition metals missed by 0.4 eV per atom on average, and a compound carries its elements' errors in proportion.", "The states at the Fermi level are averaged over about 0.1 eV.", "The formation energy is relative to hcp Hf and hcp Zn.", "The relaxed crystal is itself among the listed phases, one from the Materials Project."], "caution": "Some of these results are doubtful; see the notes after them.", "values": {"formation_energy_eV_per_atom": -0.234, "energy_above_hull_meV_per_atom": 8, "cohesive_energy_eV_per_atom": 2.93, "band_gap_eV": 0.0, "states_at_fermi_level_per_eV_per_atom": 0.45, "unenhanced_sommerfeld_coefficient_mJ_per_K2_per_mol_of_atoms": 1.05, "density_g_per_cm3": 9.94, "volume_Å3_per_atom": 15.64, "magnetic_order": "none", "formation_energy_with_spin_orbit_eV_per_atom": -0.232, "band_gap_with_spin_orbit_eV": 0.0, "states_at_fermi_level_with_spin_orbit_per_eV_per_atom": 0.45, "dimensions_of_bonding": 3, "is_polar": false, "nearest_neighbours_Å": {"Zn–Zn": 2.68, "Hf–Zn": 2.78}, "neighbours": {"Hf": "12 Zn (6 at 2.78 and 6 at 2.89 Å) [anticuboctahedron]", "Zn": "8 Zn (4 at 2.68, 2 at 2.74 and 2 at 3.04 Å) and 4 Hf (2 at 2.78 and 2 at 2.89 Å) [anticuboctahedron]"}, "shortest_distances_of_other_pairs_Å": {"Hf–Hf": 3.98}, "lowest_mixture_of_other_formulas": [{"formula": "Hf6Zn23", "space_group": "Fm-3m", "share_of_atoms": 0.659, "formation_energy_eV_per_atom": -0.219, "structure_is_from": "Alexandria"}, {"formula": "HfZn2", "space_group": "Fd-3m", "share_of_atoms": 0.341, "formation_energy_eV_per_atom": -0.288, "structure_is_from": "the Materials Project"}], "energy_above_that_mixture_meV_per_atom": 8}, "structure": {"cell": {"a": 5.783, "c": 4.321}, "sites": [["Hf", "2c", "1/3", "2/3", 0.25], ["Zn", "6h", 0.842, 0.684, 0.25]], "relaxed_in": "r²SCAN", "before_relaxation": {"source": "a calculated one from the Materials Project", "space_group": "P6_3/mmc", "cell": {"a": 5.765, "c": 4.339}, "sites": [["Hf", "2c", "1/3", "2/3", 0.25], ["Zn", "6h", 0.8411, 0.6822, 0.25]]}}, "notes_on_the_results": {"notes": ["In a separate calculation of its elastic constants at 0 K, a strain lowered the structure's energy, so it came out mechanically unstable. These values are for it undistorted.", "Another structure of this formula, one from our own calculations in space group Cmcm, lies 9 meV per atom above the crystal.", "No lower state came from starting with parallel or opposed spins."]}, "run_times": {"relaxation_and_ground_state": ["The learned potential PET-MAD, first guess at the structure, which DFT may not use (8 atoms): 12 s on 4 vCPUs (Intel Xeon).", "r²SCAN single point, 8 runs: from 6 s (8 atoms, 288 k-points, light settings) to 16 s (16 atoms, 144 k-points, spin-polarised, light settings) on 4 vCPUs (AMD EPYC), summing to 90 s.", "r²SCAN single point, 3 runs (16 atoms, 144 k-points, spin-polarised, light settings): 6 to 10 s each on 16 vCPUs (AMD EPYC), summing to 26 s.", "r²SCAN relaxation (8 atoms, 441 k-points, 7 steps): 17 s on 4 vCPUs (AMD EPYC).", "r²SCAN relaxation (8 atoms, 972 k-points, 5 steps): 8 s on 16 vCPUs (AMD EPYC).", "r²SCAN single point with band energies (8 atoms, 441 k-points, bands at 166 k-points): 17 s on 4 vCPUs (AMD EPYC).", "r²SCAN single point with density of states (8 atoms, 175 k-points, 1,400-point k-mesh for the density of states): 14 s on 4 vCPUs (AMD EPYC).", "r²SCAN+SOC single point with density of states (8 atoms, 175 k-points, 1,400-point k-mesh for the density of states): 17 s on 16 vCPUs (AMD EPYC).", "Together these used 24 vCPU-minutes."]}}